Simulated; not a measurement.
{"formula": "ZrSiS", "space_group": "P4/nmm", "property": "sound speeds, the Debye temperature, and rough estimates of the thermal conductivity", "method": {"name": "Christoffel's equation for sound, starting from the crystal as relaxed in vdW-DF-cx", "program": "VASP 6.6.1", "run_in": "vdW-DF-cx", "by_quantity": ["Debye temperature, longitudinal speed of sound, transverse speed of sound: vdW-DF-cx, from the elastic constants"], "in_general": "The elastic constants, from strained cells in the ground state's own method, give the speeds and the Debye temperature. Cahill's model gives the conductivity of a glass, and Slack's formula a rough one for the crystal, with no scattering calculated and the anharmonicity guessed from Poisson's ratio. In our test on 51 measured crystals, with r²SCAN's elastic constants, Slack's was typically off by a factor of 2.6, either way. The ground state's own program gives the stresses. Our own scripts fit the elastic constants to them, and apply the published formulas."}, "structure": {"origin_choice": 2, "cell": {"a": 3.536, "c": 8.039}, "sites": [["Zr", "2c", 0.25, 0.25, 0.2709], ["Si", "2a", 0.75, 0.25, 0], ["S", "2c", 0.25, 0.25, 0.6206]], "relaxed_in": "vdW-DF-cx", "starting_structure": "a measured one from the Crystallography Open Database"}, "values": {"longitudinal_sound_speed_of_a_polycrystal_in_km/s": 7.33, "shear_sound_speed_of_a_polycrystal_in_km/s": 4.4, "Debye_mean_of_the_sound_speeds_in_km/s": 4.85, "highest_sound_speed_in_any_direction_in_km/s": 7.89, "lowest_sound_speed_in_any_direction_in_km/s": 4.13, "acoustic_impedance_of_a_polycrystal_in_MRayl": 36.7, "Debye_temperature_from_the_elastic_constants_in_K": 565, "least_lattice_thermal_conductivity_at_300_K_by_Cahill's_model_in_W/(m_K)": 1.12, "lattice_thermal_conductivity_at_300_K_by_Slack's_formula_in_W/(m_K)": null}, "notes_on_the_results": {"notes": ["Sound, from the elastic constants by VASP's vdW-DF-cx: in a polycrystal 7.33 km/s lengthwise and 4.40 in shear, from a bulk modulus of 140 GPa, a shear modulus of 97.0 GPa and a density of 5.00 g/cm³. Its acoustic impedance is 36.7 MRayl.", "The three waves' speeds in km/s are 7.33, 5.22 and 4.23 along a; 6.87, 4.23 and 4.23 along c. Over all directions they range from 4.13 to 7.89.", "Debye temperature: 565 K, from a mean speed of 4.85 km/s, which is over the single crystal's directions and weights the slowest waves most.", "Cahill's model gives 1.12 W/(m K) at 300 K for the conductivity that its lattice would have as a glass, which is roughly the least that it could have.", "In vdW-DF-cx it is a metal, whose electrons carry and scatter heat, so Slack's estimate is left out."]}, "run_times": {"this_calculation": ["The learned potential PET-OMat, finite-difference Hessian to precondition DFT's relaxation, 4 runs (6 atoms): 11 to 12 s each on 4 vCPUs (AMD EPYC), summing to 45 s.", "VASP, vdW-DF-cx relaxation in a fixed cell for the elastic constants, 4 runs (6 atoms, 3,249 k-points, 3 steps): 6.6 to 25 min each on 16 vCPUs, summing to 58 min.", "Together these used 16 vCPU-hours."]}}